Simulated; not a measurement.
{"formula": "Y4CuSe2S", "space_group": "P2/m", "property": "orbital make-up of the electronic states", "method": {"name": "r²SCAN, with Löwdin's projections of the states", "program": "our DFT code", "known_error": "In our tests on 61 crystals, our DFT code and VASP agreed within 0.05 eV on a centre and 1 point on a share nine times in ten, but another choice of orbitals often changes a share by 10 to 60% of itself, and typically moves a centre by 0.1 eV, or by 0.3 for an early metal's d and 0.7 for a metal's p."}, "notes": ["Our DFT code projects the states on free atoms' orbitals, made orthogonal by Löwdin's method, and our own script averages over energy, so counts and shares are approximate.", "A shell's centre is the mean energy of the middle 80% of its filled states, over all its element's atoms, and its marks are the means around their 10% and 90% points. Its count includes its share of the bonds, so a formally empty shell has one too.", "Energies are from the Fermi level, and states are counted down to −12 eV, or −17 for Y 4d, Se 4p and S 3p. A shell may have gaps between its marks, so its centre is a mean and needn't be a level. Weight in a distant band can pull a mark far out, and the centre too.", "Densities of states are of both spins, and are converged to about 5%, except beside narrow peaks and in dips. Those at the Fermi level are averaged over about 0.1 eV, so beside a steep edge they take in its tail.", "The rest of the states lies in shells that aren't named, such as most elements' outer s, or in no orbital, as between the atoms. Most metals' empty p shells aren't projected on, so their neighbours' counts and shares take in part of that weight.", "The d shell of Y is wide enough to take in part of the neighbours' states, so its weight in the filled states and at the Fermi level can be too high.", "These states are calculated without spin–orbit coupling, which would split Se 4p."], "structure": {"cell": {"a": 7.038, "b": 3.939, "c": 7.064, "beta": 108.67}, "sites": [["Y", "2m", 0.2526, 0, 0.7655], ["Y", "2n", 0.2401, 0.5, 0.2332], ["Cu", "1a", 0, 0, 0], ["Se", "1f", 0, 0.5, 0.5], ["Se", "1g", 0.5, 0, 0.5], ["S", "1e", 0.5, 0.5, 0]], "relaxed_in": "r²SCAN", "starting_structure": "a calculated one from the Alexandria database"}, "values": {"filled_shells": {"Y 4d": {"electrons_per_atom": 2.2, "centre_eV": -2.82, "lower_mark_eV": null, "upper_mark_eV": -0.2}, "Cu 3d": {"electrons_per_atom": 9.6, "centre_eV": -3.36, "lower_mark_eV": -3.6, "upper_mark_eV": -3.2}, "Se 4p": {"electrons_per_atom": 4.6, "centre_eV": -4.64, "lower_mark_eV": -5.8, "upper_mark_eV": -3.5}, "S 3p": {"electrons_per_atom": 4.7, "centre_eV": -5.09, "lower_mark_eV": -6.0, "upper_mark_eV": -4.1}}, "states_at_the_fermi_level_per_eV_per_atom": 0.61, "mean_states_per_eV_per_atom_in_ranges_from_the_fermi_level": {"−1.5 to 0 eV": 0.42, "−0.3 to 0 eV": 0.6, "0 to 0.3 eV": 0.43, "0 to 1.5 eV": 0.46}, "shares_at_the_fermi_level_percent": {"Y 4d": 76, "Se 4p": 5, "Cu 3d": 2, "S 3p": 1, "the rest": 16}, "states_at_the_fermi_level_per_eV_per_atom_of_its_element": {"Y 4d": 0.93, "Cu 3d": 0.084, "Se 4p": 0.13, "S 3p": 0.063}}, "ground_state": {"method": "r²SCAN", "program": "our DFT code", "energy_above_hull_meV_per_atom": 31, "magnetic_order": "none"}, "notes_on_the_results": {"notes": ["Part of Y 4d lies far down, among the s bands, which pull its lower mark down to −8.7 eV, so that isn't given as a value.", "Within 1.5 eV of the Fermi level the density of states, per eV and atom and averaged over about 0.1 eV, is highest (0.72) at −0.65 eV. It stays above half of that from −0.93 to +0.23 eV. Unaveraged, it is under 0.002, as in a gap or a very light band, from about −2.82 to −1.32 eV."]}, "run_times": {"this_property": ["Our DFT code, r²SCAN single point with density of states (8 atoms, 324 k-points, 1,700-point k-mesh for the density of states): 33 s on 16 vCPUs (AMD EPYC)."]}}